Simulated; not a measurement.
{"formula": "CaRhZn11", "space_group": "C2/m", "property": "relaxed structure and formation energy", "method": {"name": "r²SCAN", "program": "dft", "known_error": "On alloys and other crystals with few anions or none in our tests, it missed measured formation enthalpies by 0.05 eV per atom and volumes by 1.5% on average. Its competing phases and elements may have used any of our builds. Put on one zero, their energies agreed within 0.13 meV per atom in nine of ten, but about one magnetic run in fifty ended in another state."}, "notes": ["A learned potential took the relaxation's first steps, and DFT finished it. No distortion of lower symmetry was looked for, except any that an order of spins or orbitals brings, so the crystal may be unstable against one.", "The hull is built from a list of measured and predicted phases of these elements, in the same method. Most of those were relaxed by a learned potential and then loosely by DFT, which in a few left the potential's cell as it was.", "In our tests the cohesive energies of 22 transition metals missed by 0.4 eV per atom on average, and a compound carries its elements' errors in proportion.", "The states at the Fermi level are averaged over about 0.1 eV.", "A label such as Zn1 counts that element's sites, in the structure's order.", "The formation energy is relative to fcc Ca, fcc Rh and hcp Zn.", "Our list of phases has no other structure of this formula, so none was compared."], "structure": {"cell": {"a": 5.085, "b": 12.65, "c": 6.673, "beta": 111.41}, "sites": [["Ca", "2a", 0, 0, 0], ["Rh", "2c", 0, 0, 0.5], ["Zn", "2d", 0, 0.5, 0.5], ["Zn", "4e", 0.25, 0.25, 0], ["Zn", "8j", 0.113, 0.3886, 0.2209], ["Zn", "8j", 0.1588, 0.1746, 0.3574]], "relaxed_in": "r²SCAN", "before_relaxation": {"source": "a calculated one from the Alexandria database", "space_group": "C2/m", "cell": {"a": 5.21, "b": 12.899, "c": 6.658, "beta": 110.97}, "sites": [["Ca", "2a", 0, 0, 0], ["Rh", "2c", 0, 0, 0.5], ["Zn", "2d", 0, 0.5, 0.5], ["Zn", "4e", 0.25, 0.25, 0], ["Zn", "8j", 0.113, 0.3903, 0.2178], ["Zn", "8j", 0.1564, 0.1738, 0.3574]]}}, "values": {"formation_energy_eV_per_atom": -0.238, "energy_above_hull_meV_per_atom": 35, "cohesive_energy_eV_per_atom": 2.06, "band_gap_eV": 0.0, "states_at_fermi_level_per_eV_per_atom": 0.39, "unenhanced_sommerfeld_coefficient_mJ_per_K2_per_mol_of_atoms": 0.93, "density_g_per_cm3": 7.17, "volume_Å3_per_atom": 15.37, "magnetic_order": "none", "dimensions_of_bonding": 3, "is_polar": false, "nearest_neighbours_Å": {"Rh–Zn": 2.54, "Zn–Zn": 2.54, "Ca–Zn": 3.13}, "neighbours": {"Ca": "18 Zn at 3.13 to 3.41 Å and 2 Rh at 3.34 Å", "Rh": "10 Zn (2 at 2.54, 4 at 2.58 and 4 at 2.65 Å) and 2 Ca at 3.34 Å [icosahedron]", "Zn1": "2 Rh at 2.54 Å, 8 Zn (4 at 2.56 and 4 at 2.75 Å) and 2 Ca at 3.38 Å [icosahedron]", "Zn2": "10 Zn at 2.54 to 2.76 Å and 2 Ca at 3.41 Å [icosahedron]", "Zn3": "9 Zn at 2.55 to 2.89 Å, 1 Rh at 2.58 Å and 2 Ca at 3.19 and 3.24 Å [distorted icosahedron]", "Zn4": "11 Zn at 2.61 to 3.18 Å, 1 Rh at 2.65 Å and 1 Ca at 3.13 Å"}, "lowest_mixture_of_other_formulas": [{"formula": "Ca4Zn51", "space_group": "R-3", "share_of_atoms": 0.409, "formation_energy_eV_per_atom": -0.196, "structure_is_from": "the Materials Project"}, {"formula": "RhZn3", "space_group": "I4/mmm", "share_of_atoms": 0.308, "formation_energy_eV_per_atom": -0.386, "structure_is_from": "Alexandria"}, {"formula": "CaZn5", "space_group": "P6/mmm", "share_of_atoms": 0.283, "formation_energy_eV_per_atom": -0.263, "structure_is_from": "the Materials Project"}], "energy_above_that_mixture_meV_per_atom": 35}, "notes_on_the_results": {"notes": ["No lower state came from starting with parallel or opposed spins."]}, "run_times": {"relaxation_and_ground_state": ["The learned potential PET-MAD, first guess at the structure, which DFT may not use (13 atoms): 8 s on 4 vCPUs (AMD EPYC).", "r²SCAN single point, 2 runs (13 atoms): 19 s (192 k-points, light settings) and 20 s (48 k-points, spin-polarised) on 4 vCPUs (AMD EPYC).", "r²SCAN single point, 8 runs: from 12 s (13 atoms, 192 k-points, spin-polarised, light settings) to 30 s (26 atoms, 96 k-points, spin-polarised, light settings) on 16 vCPUs (AMD EPYC), summing to 2.5 min.", "r²SCAN relaxation, 2 runs (13 atoms): 12 s (240 k-points, 5 steps) and 19 s (450 k-points, 4 steps) on 16 vCPUs (AMD EPYC).", "r²SCAN single point with band energies (13 atoms, 240 k-points, bands at 338 k-points): 19 s on 16 vCPUs (AMD EPYC).", "Together these used 57 vCPU-minutes."]}}